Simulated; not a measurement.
{"formula": "Rb2TlTaSe4", "space_group": "I-42m", "property": "effective masses", "method": {"name": "r²SCAN+rVV10 without spin–orbit coupling or phonons, as the bare bands' conductivity masses, averaged over each edge's carriers at 300 K", "program": "The DFT code and BoltzTraP2 26.3.1", "known_error": "In our tests against HSE06 with spin–orbit coupling, r²SCAN's mean masses were 8% off for the electrons of 12 semiconductors and 13% off for the holes of nine, which were mostly too light."}, "notes": ["A carrier's mass is the harmonic mean over directions.", "The distance to the next band is the least at one k-point, among the states within 0.1 eV of the edge.", "Spin–orbit coupling on its heavy atoms can change the masses markedly.", "Coordinates of k are in the reciprocal axes of the conventional cell.", "The remaining notes are on the crystal's structure and ground state.", "The gap in r²SCAN+rVV10 is typically 20 to 30% too narrow, by our tests."], "values": {"electron_mass_mₑ": 1.1, "electron_masses_by_direction_mₑ": {"in the ab plane": 1.3, "along c": 0.82}, "electron_density_of_states_mass_mₑ": 1.1, "effective_density_of_conduction_states_at_300_K_per_cm3": 2.9e+19, "conduction_bottom_at": "zone-boundary point k = (1, 0, 0)", "distance_to_the_next_conduction_band_eV": 0.5, "hole_mass_mₑ": 1.2, "hole_masses_by_direction_mₑ": {"in the ab plane": 4.9, "along c": 0.49}, "hole_density_of_states_mass_mₑ": 5.8, "effective_density_of_valence_states_at_300_K_per_cm3": 3.5e+20, "valence_top_at": "zone-boundary point k = (0.5, 0, 0.5)", "distance_to_the_next_valence_band_eV": 0.12}, "structure": {"cell": {"a": 8.209, "c": 7.876}, "sites": [["Rb", "4c", 0, 0.5, 0], ["Tl", "2a", 0, 0, 0], ["Ta", "2b", 0, 0, 0.5], ["Se", "8i", 0.1653, 0.1653, 0.3156]], "relaxed_in": "r²SCAN+rVV10", "starting_structure": "a calculated one from the Open Quantum Materials Database"}, "ground_state": {"method": "r²SCAN+rVV10", "program": "dft", "energy_above_hull_meV_per_atom": 22, "magnetic_order": "none"}, "run_times": {"this_property": ["r²SCAN+rVV10 single point with band energies (8 atoms, 32 k-points, bands at 27 k-points): 15 s on 4 vCPUs (Intel Xeon).", "r²SCAN+rVV10 single point with band energies, 5 runs (8 atoms, 32 k-points): from 17 s (bands at 152 k-points) to 46 s (bands at 254 k-points) on 16 vCPUs (Intel Xeon), summing to 2.5 min.", "BoltzTraP2, band interpolation and Boltzmann transport (8 atoms, 6 bands, 613 irreducible k-points): 11 s on 4 vCPUs (AMD EPYC).", "Together these used 42 vCPU-minutes."]}}